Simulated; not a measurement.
{"formula": "CuNbO3", "space_group": "P2_1/c", "property": "point defect", "of": {"defect": "Ti on Nb's site"}, "method": {"name": "HSE06 supercell at one k-point, with the atoms held where r²SCAN left them after a search in PBEsol, and corrected for its size", "program": "VASP 6.6.1, with our DFT code for the band gap and the permittivities, and pydefect 0.10.1 for the correction"}, "notes": ["Charges from +1 to −1 were calculated, in a supercell of 80 atoms whose images lie 10.2 Å apart. There, at one mean-value k-point, away from Γ, VASP relaxed eleven defect structures with PBEsol, and then, with r²SCAN, the best at each charge that the defect held. A relaxation stops, often at its first step in the second functional, once it is predicted to gain under 4 meV more in the first or 8 meV in the second, and that gain is counted. One that runs out of steps may have up to 50 meV left. The size correction (after Kumagai and Oba) uses a static permittivity of 35 to 54 by axis. Of two sites it is on the one that is lowest at a charge of −1, by 0.00 eV in PBEsol. Its other charges were started only there, and on another site its levels may differ.", "VASP then ran HSE06 on four of the defect's structures and on the perfect cell, with the atoms held. Those are the states that were stable in r²SCAN or might become so, with any other spin that lay lowest in PBEsol but that neither of the two could hold, and the hybrid hasn't tested any other charge. The valence-band top is the perfect cell's highest level, moved by r²SCAN's step from its k-point to the true top, and the gap of 1.8 eV is HSE06's by our DFT code.", "Where Ti has a partly filled d or f shell, its levels are less sure, since its structures and spins come from semilocal functionals, and a hybrid too can misplace such a shell.", "Each charge's spin was chosen at a k-point that splits degenerate levels, and in PBEsol unless another came close there, so a higher one may be the true one. Only the nearest neighbours are listed, so longer bonds may be left out.", "The remaining notes are on the crystal's structure and ground state.", "A real form can lie above another if it is made at high pressure or temperature. DFT can also misrank two forms, as r²SCAN puts rutile above anatase, and hcp Co above bcc.", "r²SCAN binds monovalent Cu in oxides too weakly against divalent Cu and the metal, by about 0.1 eV for each Cu atom in our test against measurement. So it makes Cu₂O unstable against CuO and Cu, though the real one is stable.", "r²SCAN puts Cu's and Ag's filled d levels too high, so such a compound's gap is typically 0.8 to 1.5 eV too narrow, and can close."], "caution": "Some of these results are doubtful; see the notes after them.", "values": {"host_band_gap_eV": 1.82, "stable_charges": [1, 0, -1], "transition_levels": [{"charges": "+1/0", "above_valence_band_eV": 0.15, "below_conduction_band_eV": 1.67}, {"charges": "0/-1", "above_valence_band_eV": 0.87, "below_conduction_band_eV": 0.94}]}, "structure": {"cell": {"a": 5.65, "b": 5.115, "c": 7.685, "beta": 95.35}, "sites": [["Cu", "4e", 0.2403, 0.2303, 0.0025], ["Nb", "4e", 0.2584, 0.732, 0.2815], ["O", "4e", 0.0527, 0.0646, 0.8079], ["O", "4e", 0.247, 0.6215, 0.0056], ["O", "4e", 0.437, 0.0549, 0.1917]], "relaxed_in": "r²SCAN", "starting_structure": "a measured one from the Crystallography Open Database"}, "ground_state": {"method": "r²SCAN", "program": "our DFT code", "energy_above_hull_meV_per_atom": 73, "magnetic_order": "none"}, "notes_on_the_results": {"notes": ["As the Fermi level rises through the gap, the defect's charge goes from +1 to 0, then −1. (+1/0) lies 0.15 eV above the valence-band top and 1.67 eV below the conduction-band bottom. (0/−1) lies 0.87 eV above the valence-band top and 0.94 eV below the conduction-band bottom.", "Counting from the valence-band top, the study from r²SCAN's energies, in the same gap, has (0/−1) at 1.00 eV.", "At a charge of −1, it has 6 O at 1.87 to 2.16 Å, where Nb had 6 O at 1.89 to 2.19 Å. At a charge of 0, with one unpaired electron and 66% of the atoms' spin on one Cu, it has 6 O at 1.87 to 2.12 Å, where Nb had 6 O at 1.89 to 2.19 Å, and one Cu atom has moved 0.7 Å towards the defect's site. At a charge of +1, with two unpaired electrons and 46% of the atoms' spin on two Cu, it has 6 O at 1.88 to 2.12 Å, where Nb had 6 O at 1.89 to 2.19 Å, and one Cu atom has moved 0.8 Å towards the defect's site.", "At a charge of +1, HSE06 leaves a force of 1.1 eV/Å, net of any in the perfect cell, on an atom, so that state might gain up to some tenths of an eV by relaxing.", "In the study in r²SCAN, the last hole at a charge of +1 is bound hardly more deeply, if at all, than one that traps itself in the perfect crystal, which gains 0.27 eV with its self-interaction avoided. So it may belong or pass to the host, and that charge may not be stable.", "The remaining notes are on the crystal's structure and ground state.", "The crystal's relaxation began in space group Pc with 20 atoms in the primitive cell, and ended within 0.03 Å of the higher symmetry of space group P2_1/c.", "Another structure of this formula, a measured one (COD 1530352) in space group C2/m, lies 41 meV per atom below the crystal."], "on_the_method": {"known_error": "Only two deep acceptors' levels were checked, which were 0.06 and 0.13 eV deeper than measured."}}, "run_times": {"this_property": ["Our DFT code, r²SCAN single point (20 atoms, 48 k-points): 16 s on 4 vCPUs (Intel Xeon).", "Our DFT code, r²SCAN single point (20 atoms, 168 k-points): 8 s on 16 vCPUs (AMD EPYC).", "Our DFT code, HSE06 single point with band energies (20 atoms, 72 k-points, bands at 4 k-points): 2.9 min on 16 vCPUs (Intel Xeon).", "Our DFT code, r²SCAN single point with band energies (20 atoms, 80 k-points, bands at 4 k-points): 19 s on 4 vCPUs (Intel Xeon).", "Our DFT code, r²SCAN DFPT Γ-point phonons, permittivity and Born charges with their ground state (20 atoms, 96 k-points, further k-points of its own for the field's response): 1.9 min on 16 vCPUs (AMD EPYC).", "pydefect, finite-size charge corrections, 19 runs: 2 to 4 s each on 4 vCPUs (AMD EPYC), summing to 54 s.", "Its runs, timed or not, include those on the perfect crystal, and the semilocal search for the defect's structures."]}}